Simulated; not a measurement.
{"formula": "SrFeO3", "space_group": "P2_1/m", "property": "refractive index and optical absorption", "method": {"name": "r²SCAN+U by independent particles, moved to HSE06's gap, without excitons, local fields, phonons or spin–orbit coupling", "program": "dft", "known_error": "We have no test on magnets, and in our tests on 54 other crystals with direct gaps over 1.2 eV, it missed the refractive index measured below the gap by 3% on average."}, "notes": ["HSE06 can hold up moments and open a false gap in a compound that is really a metal, as many with one d electron or a mixed valence are.", "The onsets share the error of HSE06's gap. In our tests on 44 magnetic insulators of 3d metals, HSE06 missed the measured gap, mostly an edge of absorption, by 0.7 eV on average, and was usually too wide.", "Coordinates of k are in the reciprocal axes of the conventional cell.", "The remaining notes are on the crystal's structure and ground state.", "In our tests on oxides, the gap in r²SCAN with a U missed measured ones by 0.5 eV on average, and was about as often too wide as too narrow.", "r²SCAN+U can choose the wrong magnetic order, or give one to a crystal that really has none."], "caution": "Some of these results are doubtful; see the notes after them.", "structure": {"cell": {"a": 6.062, "b": 3.799, "c": 6.856, "beta": 110.68}, "sites": [["Sr", "2e", -0.0003, 0.25, 0.2528], ["Fe", "2e", 0.4959, 0.25, 0.8214], ["O", "2e", 0.2043, 0.25, 0.6394], ["O", "2e", 0.518, 0.25, 0.1268], ["O", "2e", 0.7943, 0.25, 0.8452]], "relaxed_in": "r²SCAN+U (U = 2.5 eV on Fe)", "starting_structure": "a calculated one from the Alexandria database"}, "values": {"refractive_index_at_long_wavelengths": 2.34, "electronic_permittivity": 5.57, "refractive_index_at_589_nm": 2.47, "refractive_index_at_589_nm_by_polarisation": {"at 11° from c": 2.01, "along b": 2.9, "at 32° from a": 2.49}, "birefringence_at_long_wavelengths": 0.719, "birefringence_at_589_nm": 0.894, "abbe_number": null, "onset_of_direct_absorption_at_1_per_μm_eV": 1.93, "onset_above_band_gap_eV": 0.41, "onset_of_direct_absorption_at_10_per_μm_eV": 1.97, "direct_absorption_at_589_nm_per_μm": 19, "efficiency_of_an_ideal_solar_cell_0.5_μm_thick_by_direct_absorption_percent": 18.0}, "ground_state": {"method": "r²SCAN+U", "program": "dft", "energy_above_hull_meV_per_atom": 135, "magnetic_order": "antiferromagnetic"}, "notes_on_the_results": {"notes": ["Every transition is moved up by 1.04 eV, which makes the least direct gap 1.93 eV, as in HSE06. The band gap in HSE06 is 1.52 eV, and without phonons nothing is absorbed between the two.", "The transition across r²SCAN+U's least direct gap, at a point near k = (0.3, 0, −0.56), is weak: its Kane energy 2|p|²/m is 0.11 eV, as a mean over polarisations. No transition at that point up to 3.0 eV higher has a mean Kane energy of 1 eV. But absorption is strong just above that gap, so the transition across the least direct gap doesn't describe the edge.", "The polarisations' onsets lie close together: their spread, from where one reaches 1 per μm to where all do, is 0.01 eV.", "Up to 9 eV, the mean ε₂, smoothed by 0.1 eV, has 6 peaks, of which the lowest in energy and the most prominent are 4.7 at 2.1 eV, 8.7 at 2.5 eV, 4.8 at 4.5 eV and 4.3 at 5.4 eV.", "Light of 589 nm lies above the direct gap, so the index there is the real part of a complex one, which we haven't tested and which can change fast with the wavelength. The mean index doesn't rise from 656 nm to 486, where it is 3.12 and 2.60, so it has no Abbe number.", "The mean indices, the absorption, its onsets and the efficiency are from n and k averaged over the three principal polarisations, whose permittivities are the eigenvalues of the complex tensor. The electronic permittivity is the mean of those eigenvalues in the static limit, and so needn't be the mean index squared. At 589 nm the three polarisations have indices of 2.04, 2.48 and 2.90, and coefficients 4πk/λ of 3.1, 17 and 38 per μm. The principal polarisations aren't all linear here, so their indices differ from those of linear ones, which give the birefringence. Where the polarisations differ much, a real film or powder can be far from their mean, depending on its grains' size and orientation.", "Sunlight (AM1.5G) offers 28.3 mA/cm² above the band gap of 1.52 eV, of which a film 500 nm thick on a mirror, with no reflection at its front, absorbs 16.2 by direct transitions. With only the radiative loss of a perfect absorber with that gap, a film's efficiency would be 18.0%. With so indirect a gap a real film also absorbs with a phonon's help, as silicon does, and could be far more efficient. That is as uncertain as the absorption near the edge.", "The shift exceeds the gap that it corrects, so the strength of the absorption near the edge is uncertain. Where that absorption is strong, the index is uncertain too, even at long wavelengths. In a magnet one shift for all transitions is crude, and those within an ion's own shell, which colour many such crystals, are missing.", "The remaining notes are on the crystal's structure and ground state.", "The crystal lies 135 meV per atom above another structure of this formula, one from the Materials Project in space group Pm-3m."]}, "run_times": {"this_property": ["HSE06 single point with band energies (10 atoms, 48 k-points, bands at 7 k-points, spin-polarised): 30 s on 16 vCPUs (Intel Xeon).", "r²SCAN+U single point with independent-particle optics (10 atoms, 270 k-points, 96 bands, k·p interpolation between the k-points, spin-polarised): 88 s on 16 vCPUs (Intel Xeon).", "r²SCAN+U single point with independent-particle optics (10 atoms, 270 k-points, 1 k-point for the optics, 34 empty bands, spin-polarised): 49 s on 16 vCPUs (Intel Xeon).", "Together these used 45 vCPU-minutes."]}}